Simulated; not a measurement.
{"formula": "PtGeSe", "space_group": "Pca2_1", "property": "doping limits", "method": {"name": "r²SCAN supercells of the charged native defects, at one k-point, corrected for their size, and set against HSE06's band edges", "program": "VASP 6.6.1, with our DFT code for the band edges and the permittivity, and pydefect 0.10.1 for the correction", "known_error": "Where two crystals' limits differed by 0.75 eV or more, the one with the lower value had reached the higher measured carrier density in 26 of 26 p-type pairs, mostly against three oxides, and 36 of 47 n-type ones, and in wide gaps the limits can be too hopeful by 0.7 eV or more."}, "notes": ["The limits are from vacancies of Pt, Ge and Se; interstitial Pt, Ge and Se; the antisites Pt on Ge, Pt on Se, Ge on Pt, Ge on Se, Se on Pt and Se on Ge. Net charges are in brackets, with any spin. The elements' usual charges are no guide here, so each is taken with its electrons paired at growing charges of both signs, up to one that is too great for it, and beyond 4 only as far as its ions' full charges lead. Unpaired electrons are tried where one of those states has a level for them. A listed state needn't be the defect's stable one anywhere in the gap, and at a high charge may include carriers that the host traps beside it. A defect that rebuilds its bonds in a way that wasn't calculated may cost less, which would make a limit too hopeful. The supercell has 48 atoms, and its images lie 10.5 Å apart. There, at one mean-value k-point, away from Γ, VASP relaxed 151 defect structures with PBEsol, and then, with r²SCAN, each defect's best at each charge that it held. A relaxation stops, often at its first step in the second functional, once it is predicted to gain under 4 meV more in the first or 8 meV in the second, and that gain is counted. One that runs out of steps may have up to 50 meV left. The size correction (after Kumagai and Oba) uses a static permittivity of 23 to 26 by axis.", "A limit is the Fermi level at which the first of these native defects costs nothing, and says nothing of whether a dopant dissolves or is shallow."], "structure": {"cell": {"a": 6.054, "b": 6.111, "c": 6.025}, "sites": [["Pt", "4a", -0.0095, 0.2605, 0], ["Ge", "4a", 0.1177, 0.6253, 0.1212], ["Se", "4a", 0.1166, 0.1368, 0.3886]], "relaxed_in": "r²SCAN", "starting_structure": "a measured one from the Crystallography Open Database"}, "values": {"host_band_gap_eV": 0.85, "p_type_limit_above_valence_band_eV": -0.41, "n_type_limit_below_conduction_band_eV": -0.87, "growth_for_these_limits": "the best for each doping"}, "ground_state": {"method": "r²SCAN", "program": "our DFT code", "energy_above_hull_meV_per_atom": 0, "magnetic_order": "none"}, "notes_on_the_results": {"notes": ["Aligned by the mean electrostatic potential, HSE06's valence-band top lies 0.16 eV below r²SCAN's, and its conduction-band bottom 0.08 eV above r²SCAN's, whose gap is 0.61 eV with the supercell's settings. These values leave out spin–orbit coupling, which hardly changes the ground state's gap. The chemical potentials are bounded by the crystal's competing phases, calculated in our DFT code with r²SCAN at 0 K. Any lower form of its own formula is ignored.", "p-type limit: −0.41 eV, counted from the valence-band top into the gap, and so inside the band. Only with the Fermi level there would Ge on Pt (4+) and Se on Ge (2+) cost nothing. This is in the growth that favours p-type doping most, with chemical potentials, counted from the elements at 0 K, of −0.64 eV for Pt, −0.30 eV for Ge and −0.91 eV for Se, in equilibrium with solid PtGe from the Materials Project.", "In that growth, with the Fermi level at the valence-band top, the formation energies, in the order in which the donors would pin it, are 1.65 eV for Ge on Pt (4+), 0.82 eV for Se on Ge (2+), 0.96 eV for the Se vacancy (2+), 1.63 eV for Ge on Pt (3+, spin 1/2), 1.24 eV for the Ge vacancy (2+), 2.85 eV for interstitial Ge (4+), 1.59 eV for Ge on Pt (2+), 3.33 eV for Se on Pt (4+, spin 1), 3.34 eV for the Pt vacancy (4+), 2.73 eV for Se on Pt (3+, spin 1/2), 2.83 eV for the Pt vacancy (3+, spin 1/2), 2.97 eV for interstitial Ge (3+, spin 1/2), 4.10 eV for Pt on Se (4+), 4.44 eV for interstitial Pt (4+), 2.24 eV for Se on Pt (2+), 2.45 eV for Pt on Ge (2+), 2.49 eV for the Pt vacancy (2+), 5.26 eV for interstitial Se (4+), 2.65 eV for Pt on Se (2+), 4.10 eV for interstitial Pt (3+, spin 1/2), 1.51 eV for Se on Ge (+, spin 1/2), 3.26 eV for interstitial Ge (2+), 5.46 eV for interstitial Se (3+, spin 1/2), 1.90 eV for Ge on Pt (+, spin 1/2), 1.94 eV for the Ge vacancy (+, spin 1/2), 3.88 eV for interstitial Pt (2+), 2.11 eV for Se on Pt (+, spin 1/2), 5.21 eV for interstitial Se (2+), 2.75 eV for Pt on Ge (+, spin 1/2), 2.94 eV for the Pt vacancy (+, spin 1/2), 4.00 eV for interstitial Pt (+, spin 1/2) and 5.74 eV for interstitial Se (+, spin 1/2). Where a defect costs more at a greater charge, by these energies it never takes that charge with the Fermi level in the gap. Ge on Pt (4+) has 3 Se at 2.49 Å and 2 Ge at 2.97 to 3.01 Å, where Pt had 3 Ge at 2.47 Å and 3 Se at 2.58 to 2.60 Å (of which 1 Ge is now 3.14 Å away), and lies 0.3 Å off the site.", "n-type limit: −0.87 eV, counted from the conduction-band bottom into the gap, and so inside the band. Only with the Fermi level there would Ge on Se (2−) cost nothing. This is in the growth that favours n-type doping most, with chemical potentials, counted from the elements at 0 K, of −1.06 eV for Pt, −0.63 eV for Ge and −0.16 eV for Se, in equilibrium with solid GeSe₂ from the Materials Project and solid PtSe₂ from the Materials Project.", "In that growth, with the Fermi level at the conduction-band bottom, the formation energies, in the order in which the acceptors would pin it, are 1.74 eV for Ge on Se (2−), 3.84 eV for the Pt vacancy (4−), 2.04 eV for Se on Ge (2−), 4.13 eV for the Ge vacancy (4−), 3.35 eV for the Pt vacancy (3−, spin 1/2), 3.60 eV for the Ge vacancy (3−, spin 1/2), 2.99 eV for the Pt vacancy (2−, spin 1), 4.62 eV for Pt on Ge (3−, spin 1/2), 3.10 eV for the Ge vacancy (2−, spin 1), 1.68 eV for Se on Ge (−, spin 1/2), 3.98 eV for Pt on Ge (2−, spin 1), 2.00 eV for Ge on Se (−, spin 1/2), 2.87 eV for the Pt vacancy (−, spin 1/2), 3.02 eV for the Ge vacancy (−, spin 1/2), 3.58 eV for Pt on Ge (−, spin 3/2) and 5.10 eV for interstitial Pt (−, spin 1/2). Where a defect costs more at a greater charge, by these energies it never takes that charge with the Fermi level in the gap. Ge on Se (2−) has 1 Ge at 2.45 Å and 3 Pt at 2.56 Å, where Se had 1 Ge at 2.47 Å and 3 Pt at 2.58 to 2.60 Å.", "The Ge vacancy (4+), the Ge vacancy (3+), the Se vacancy (4+), the Se vacancy (3+), Pt on Ge (4+), Pt on Ge (3+), Pt on Se (6+), Pt on Se (+), Pt on Se (3+), Pt on Se (5+), Ge on Se (2+), Ge on Se (+), Se on Ge (4+) and Se on Ge (3+) are left out, since each doesn't hold that charge here, and takes electrons from the valence band or from distant atoms. The Se vacancy (2−), the Se vacancy (−), interstitial Pt (2−), interstitial Ge (2−), interstitial Ge (−), interstitial Se (2−), interstitial Se (−), Pt on Ge (4−), Pt on Se (2−), Pt on Se (−), Ge on Pt (2−), Ge on Pt (−), Ge on Se (4−), Ge on Se (3−), Se on Pt (2−), Se on Pt (−), Se on Ge (4−) and Se on Ge (3−) are left out, since each doesn't hold that charge here, and gives electrons to the conduction band or to distant atoms. Whether a defect holds a charge was tested only in PBEsol or r²SCAN, so a state that is left out might be held with the Fermi level between r²SCAN's band edge and HSE06's. Both limits lie beyond r²SCAN's own band edges, so such a state could pin the Fermi level sooner. A hole or an electron in a wide orbital that is made of a band's own states is taken to move with that band's edge from r²SCAN to HSE06. The formation energies above include that change, which is 0.33 eV for the Pt vacancy (4+), 0.16 eV for the Pt vacancy (3+, spin 1/2), 0.08 eV for the Ge vacancy (+, spin 1/2), 0.33 eV for interstitial Pt (4+), 0.16 eV for interstitial Pt (3+, spin 1/2), 0.16 eV for interstitial Se (3+, spin 1/2), 0.08 eV for interstitial Se (+, spin 1/2), 0.33 eV for Pt on Se (2+), 0.66 eV for Pt on Se (4+), 0.16 eV for Ge on Pt (+, spin 1/2), 0.33 eV for Se on Pt (2+), 0.66 eV for Se on Pt (4+, spin 1), 0.49 eV for Se on Pt (3+, spin 1/2), 0.16 eV for Se on Pt (+, spin 1/2), 0.08 eV for Se on Ge (+, spin 1/2), 0.08 eV for the Pt vacancy (2−, spin 1), 0.33 eV for the Pt vacancy (4−), 0.08 eV for the Pt vacancy (−, spin 1/2), 0.25 eV for the Pt vacancy (3−, spin 1/2), 0.08 eV for the Ge vacancy (2−, spin 1), 0.33 eV for the Ge vacancy (4−), 0.25 eV for the Ge vacancy (3−, spin 1/2), 0.08 eV for interstitial Pt (−, spin 1/2), 0.16 eV for Pt on Ge (2−, spin 1), 0.08 eV for Pt on Ge (−, spin 3/2), 0.25 eV for Pt on Ge (3−, spin 1/2), 0.16 eV for Se on Ge (2−) and 0.16 eV for Se on Ge (−, spin 1/2). Far inside a band, a charge state that wasn't calculated can form first. So may one that the defect doesn't hold at the band's edge. Such a limit can therefore be too hopeful, by up to about 1 eV.", "The remaining notes are on the crystal's structure and ground state.", "At its size, the gap in r²SCAN is typically 20 to 40% too narrow, by our tests, and can be under half the real one."]}, "run_times": {"this_property": ["Our DFT code, HSE06 single point with band energies (12 atoms, 5×5×5 k-mesh, bands at 6 k-points): 4.4 min on 16 vCPUs (AMD EPYC).", "Our DFT code, HSE06 single point (12 atoms, 5×5×5 k-mesh): 2.8 min on 16 vCPUs (AMD EPYC).", "Our DFT code, r²SCAN single point with band energies (12 atoms, 5×5×5 k-mesh, bands at 4 k-points): 18 s on 4 vCPUs (AMD EPYC).", "Our DFT code, r²SCAN DFPT Γ-point phonons, permittivity and Born charges with their ground state (12 atoms, 96 k-points, 8×8×8 k-mesh for the density and further k-points of its own for the field's response): 3.2 min on 16 vCPUs (AMD EPYC).", "pydefect, finite-size charge corrections, 209 runs: 2 to 4 s each on 4 vCPUs, summing to 7.4 min.", "Its runs, timed or not, include those on the perfect crystal, and any on an element, but not those behind its hull of competing phases."]}}